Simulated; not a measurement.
{"formula": "ThNF", "space_group": "R-3m", "property": "electric field gradients and quadrupole couplings", "method": {"name": "r²SCAN", "program": "dft", "known_error": "In our tests on 74 crystals, 83 quadrupole couplings of various elements lay typically 10% from the measured ones, and within 25% four times in five, though small ones can be far off."}, "notes": ["The gradients are for atoms at rest. Vzz is the tensor's principal value of largest size. A coupling is the size of eQVzz/h, for the isotope's tabulated quadrupole moment Q (Stone, IAEA, INDC(NDS)-0833, 2021).", "Spin–orbit coupling is left out, which can move the gradients at and beside Th. In our tests it moved some heavy elements' by next to nothing, and Bi's in Bi₂Se₃ by over half.", "We haven't compared a gradient at Th with measurement, so the known error doesn't cover it.", "The remaining notes are on the crystal's structure and ground state.", "The gap in r²SCAN is typically 20 to 30% too narrow, by our tests."], "structure": {"cell": {"a": 4.008, "c": 20.323}, "sites": [["Th", "6c", 0, 0, 0.2387], ["N", "6c", 0, 0, 0.1223], ["F", "6c", 0, 0, 0.3681]], "relaxed_in": "r²SCAN", "starting_structure": "a calculated one from the Materials Project"}, "values": {"sites": {"Th": {"Vzz_1e21_V_per_m2": 8.18, "asymmetry": 0.0, "isotope": "229Th", "quadrupole_coupling_size_MHz": 615, "highest_NQR_line_MHz": 185}, "N": {"Vzz_1e21_V_per_m2": -0.185, "asymmetry": 0.0, "Vzz_axis": "along c (towards a neighbouring Th)", "isotope": "14N", "quadrupole_coupling_size_MHz": 0.091, "highest_NQR_line_MHz": 0.068}, "F": {"Vzz_1e21_V_per_m2": 1.25, "asymmetry": 0.0}}}, "ground_state": {"method": "r²SCAN", "program": "dft", "energy_above_hull_meV_per_atom": 0, "magnetic_order": "none"}, "notes_on_the_results": {"notes": ["By Löwdin's projections, N's p orbital along the axis of Vzz holds 1.39 electrons, and the two across it 1.37 each on average. These counts move charge from anions to cations, so they compare only between sites with like neighbours, and to about 0.03 electron. In our tests an imbalance of under 0.2 electron followed the gradient poorly."]}, "run_times": {"this_property": ["r²SCAN single point with electric field gradients (6 atoms, 500 k-points): 7 s on 4 vCPUs (AMD EPYC).", "r²SCAN single point (6 atoms, 500 k-points): 7 s on 4 vCPUs (AMD EPYC).", "Together these used 56 vCPU-seconds."]}}